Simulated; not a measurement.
{"formula": "BiCu3S3", "space_group": "P2_12_12_1", "property": "the optical frequencies, with the atoms that move in each", "method": {"name": "lattice dynamics at Γ, starting from the crystal as relaxed in MS2", "program": "VASP 6.6.1", "run_in": "MS2", "as_run": ["VASP calculated the vibrations at Γ from displacements in MS2, for the relaxed crystal."], "in_general": "The harmonic frequencies at the zone centre of the primitive cell are calculated in the ground state's own method and magnetic order, for a metal or an insulator. They leave out the longitudinal shift, anharmonicity and the rest of the zone, so they can't show that a crystal is stable. Against 15 or more crystals' measurements, r²SCAN's and HSE06's highest frequency was typically 2 or 3% off, more if soft. Our DFT code gives the force constants, or VASP the forces on displaced atoms, from which our own scripts take them. The scripts impose the crystal's symmetry and the acoustic sum rule, and find the modes."}, "notes": ["VASP calculated the vibrations at Γ from displacements in MS2, for the relaxed crystal."], "structure": {"cell": {"a": 6.393, "b": 7.493, "c": 10.603}, "sites": [["Bi", "4a", 0.1197, 0.1701, 0.2634], ["Cu", "4a", -0.0016, 0.5566, 0.5461], ["Cu", "4a", 0.011, 0.2084, 0.6016], ["Cu", "4a", 0.1151, 0.382, 0.9224], ["S", "4a", 0.1072, 0.8098, 0.4244], ["S", "4a", 0.1285, 0.8294, 0.0732], ["S", "4a", 0.1365, 0.5441, 0.7432]], "relaxed_in": "MS2", "starting_structure": "a measured one from the Crystallography Open Database"}, "values": {"lowest_optical_vibration_at_Γ_in_cm⁻¹": 25, "highest_vibration_at_Γ_without_the_longitudinal_shift_in_cm⁻¹": 351}, "notes_on_the_results": {"notes": ["Optical vibrations at Γ in cm⁻¹, each with the element that has the largest share of its kinetic energy: 25 (54% Bi), 36 (78% Bi), 41 (63% Cu), 41 (63% Cu), 44 (76% Bi), 44 (64% Cu), 45 (65% Cu), 45 (64% Bi), 46 (84% Cu), 46 (65% Bi), 51 (74% Bi), 54 (60% Cu), 57 (73% Cu), 59 (86% Cu), 60 (72% Cu), 64 (84% Cu), 65 (75% Cu), 68 (72% Cu), 69 (75% Cu), 71 (59% Cu), 73 (64% Bi), 77 (53% Bi), 77 (88% Cu), 78 (62% Cu), 82 (43% Bi), 84 (67% Cu), 85 (72% Cu), 90 (92% Cu), 90 (69% Cu), 93 (76% Cu), 93 (75% Cu), 101 (76% Cu), 104 (88% Cu), 105 (73% Cu), 107 (78% Cu), 122 (73% Cu), 125 (77% Cu), 127 (62% Cu), 129 (79% Cu), 139 (84% Cu), 142 (73% Cu), 146 (88% Cu), 147 (69% Cu), 150 (63% Cu), 153 (78% Cu), 194 (71% S), 201 (82% S), 202 (71% S), 205 (83% S), 214 (66% S), 217 (76% S), 217 (75% S), 225 (80% S), 234 (84% S), 244 (73% S), 245 (72% S), 245 (70% S), 251 (81% S), 254 (90% S), 257 (88% S), 258 (77% S), 258 (76% S), 266 (80% S), 270 (88% S), 277 (85% S), 279 (91% S), 282 (87% S), 296 (94% S), 306 (91% S), 314 (81% S), 315 (85% S), 321 (88% S), 324 (84% S), 324 (85% S), 325 (79% S), 332 (93% S), 334 (87% S), 340 (86% S), 344 (81% S), 345 (81% S), 351 (80% S). In a polar crystal these are the transverse frequencies.", "Each element's frequency in cm⁻¹, if one of its atoms moved in every primitive cell, all in step, with the other atoms held, as a root mean square over sites and directions: Bi 86, Cu 139 and S 256. The root mean square of all the frequencies at Γ, with the three acoustic ones as zero, is 194 cm⁻¹."]}, "run_times": {"this_calculation": ["VASP, MS2 forces in one displaced cell for Γ phonons, 42 runs (28 atoms, 48 k-points): 11 to 27 min each on 16 vCPUs, summing to 12 h."]}}